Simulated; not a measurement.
{"formula": "CeIrSb", "space_group": "Pnma", "property": "orbital make-up of the electronic states", "method": {"name": "r²SCAN, with Löwdin's projections of the states", "program": "our DFT code", "known_error": "In our tests on 61 crystals, our DFT code and VASP agreed within 0.05 eV on a centre and 1 point on a share nine times in ten, but another choice of orbitals often changes a share by 10 to 60% of itself, and typically moves a centre by 0.1 eV, or by 0.3 for an early metal's d and 0.7 for a metal's p."}, "notes": ["Our DFT code projects the states on free atoms' orbitals, made orthogonal by Löwdin's method, and our own script averages over energy, so counts and shares are approximate.", "A shell's centre is the mean energy of the middle 80% of its filled states, over all its element's atoms, and its marks are the means around their 10% and 90% points. Its count includes its share of the bonds, so a formally empty shell has one too.", "Energies are from the Fermi level, and states are counted down to −12 eV, or −17 for Ce 5d, Sb 5s and Sb 5p. A shell may have gaps between its marks, so its centre is a mean and needn't be a level. Weight in a distant band can pull a mark far out, and the centre too.", "Densities of states are of both spins, and are converged to about 5%, except beside narrow peaks and in dips. Those at the Fermi level are averaged over about 0.1 eV, so beside a steep edge they take in its tail.", "The rest of the states lies in shells that aren't named, such as most elements' outer s, or in no orbital, as between the atoms. Most metals' empty p shells aren't projected on, so their neighbours' counts and shares take in part of that weight.", "The d shell of Ce is wide enough to take in part of the neighbours' states, so its weight in the filled states and at the Fermi level can be too high.", "These states are calculated without spin–orbit coupling, which would split Ce 4f, Ir 5d and Sb 5p.", "The remaining notes are on the crystal's structure and ground state.", "r²SCAN leaves the 4f electron of trivalent Ce at the Fermi level, which can make an insulator a metal. A partly filled 4f shell has several states in r²SCAN, and a calculation can end in one that is up to 0.1 eV per atom above the lowest.", "r²SCAN can give a metal moments that are too large, or that the real one lacks, and can choose the wrong order."], "values": {"filled_shells": {"Ce 5d": {"electrons_per_atom": 2.3, "centre_eV": -2.64, "lower_mark_eV": null, "upper_mark_eV": -0.4}, "Ce 4f": {"electrons_per_atom": 1.2, "centre_eV": -0.42, "lower_mark_eV": -2.2, "upper_mark_eV": 0.0}, "Ir 5d": {"electrons_per_atom": 8.1, "centre_eV": -2.53, "lower_mark_eV": -4.4, "upper_mark_eV": -1.0}, "Sb 5s": {"electrons_per_atom": 1.5, "centre_eV": -10.12, "lower_mark_eV": -10.8, "upper_mark_eV": -6.2}, "Sb 5p": {"electrons_per_atom": 3.3, "centre_eV": -3.63, "lower_mark_eV": -5.5, "upper_mark_eV": -0.7}}, "states_at_the_fermi_level_per_eV_per_atom": 1.06, "mean_states_per_eV_per_atom_in_ranges_from_the_fermi_level": {"−1.5 to 0 eV": 0.89, "−0.3 to 0 eV": 1.37, "0 to 0.3 eV": 0.69, "0 to 1.5 eV": 2.02}, "shares_at_the_fermi_level_percent": {"Ce 4f": 62, "Ir 5d": 12, "Ce 5d": 12, "Sb 5p": 9, "Sb 5s": 1, "the rest": 4}, "states_at_the_fermi_level_per_eV_per_atom_of_its_element": {"Ce 5d": 0.38, "Ce 4f": 1.96, "Ir 5d": 0.39, "Sb 5s": 0.021, "Sb 5p": 0.29}}, "structure": {"cell": {"a": 7.389, "b": 4.598, "c": 7.914}, "sites": [["Ce", "4c", 0.0147, 0.25, 0.1942], ["Ir", "4c", 0.2897, 0.25, 0.9132], ["Sb", "4c", 0.1758, 0.25, 0.5875]], "relaxed_in": "r²SCAN", "starting_structure": "a calculated one from the Materials Project"}, "ground_state": {"method": "r²SCAN", "program": "our DFT code", "energy_above_hull_meV_per_atom": 0, "magnetic_order": "antiferromagnetic"}, "notes_on_the_results": {"notes": ["Part of Ce 5d lies far down, among the s bands, which pull its lower mark down to −7.3 eV, so that isn't given as a value.", "Within 1.5 eV of the Fermi level the density of states, per eV and atom and averaged over about 0.1 eV, is highest (5.64) at the upper end of that range. Within 1.5 eV of the Fermi level it is lowest (0.36) at +0.55 eV."]}, "run_times": {"this_property": ["Our DFT code, r²SCAN single point with density of states (24 atoms, 5×5×5 k-mesh, 9×9×9 k-mesh for the density of states, spin-polarised): 12 min on 16 vCPUs (AMD EPYC)."]}}